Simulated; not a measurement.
{"film": "amorphous In–Ga–Zn oxide (In:Ga:Zn = 5:1:3)", "defect": "one added H", "method": "Plane-wave PAW DFT in VASP 6.6.1, with the potentials In_d, Ga_d_GW, Zn, O and H, at 450 eV, in a periodic amorphous cell of about 72 metal atoms, made self-consistent at the one k-point (¼, ¼, ¼). Each run begins with a rough one in PBEsol, which in a charged cell gives a BRMIX warning, as it starts from neutral atoms. Every run is a single point at a structure that r²SCAN relaxed in our DFT code, in a cell that a learned potential had quenched. A defect's structure is a minimum from a search about one site. It needn't be the lowest there, nor its charge the stable one. The cell has one defect for about 100 O, and a uniform background cancels any charge. Its O are matched to the perfect film's by the least movement, which also names any vacant site, and a distance from the defect is from the nearest of that site and its H. r²SCAN and LAK are meta-GGAs, and HSE06 is a screened hybrid. A quadrupole coupling, as NMR sees it, is C_Q = eQV_zz/h, where V_zz is the largest principal value in size of the electric field gradient at the nucleus, with the atoms at rest and no spin. η is that tensor's asymmetry, from 0 to 1, and near 1 the sign of C_Q means little. Q is 2.85783 for ²H, −25.58 for ¹⁷O, 772 for ¹¹⁵In, 107 for ⁷¹Ga and 122 for ⁶⁷Zn, in mb (Pyykkö, Mol. Phys. 116, 1328, 2018), the last good to 8%. The cores are frozen, so their polarisation is left out. The atoms described are any H, any hydroxyl's O, the nearest metal to any H on metal and, where electrons are trapped, the nearby metal or pair of metals whose spheres gain most s electrons in r²SCAN. Beside an H, those must also match the metals that hold the electrons in our DFT code. If that leaves no O or no metal, the most changed one is added, which is that within 4 Å whose 1s level the defect moves most, up or down. In, Ga and Zn count as bonded to O within 2.65, 2.35 and 2.5 Å, and to H within 2.45, 2.2 and 2.25, and H to O within 1.3.", "film's_making": "The film is modelled by 6 cubic, periodic and stoichiometric cells of 168 atoms, with no surface and no hydrogen of their own. A learned potential cooled each from a melt, at 10 K/ps from 1,900 to 700 K, at no pressure. 2 more of this film's cells were dropped for beginning to crystallise. r²SCAN relaxed the cells to zero pressure, though a cube keeps a shear stress of about 1 GPa, and aged them: it put a vacancy (neutral, and +2) or a proton at each O, or a hydride beside each metal atom, relaxed, undid that and relaxed again, and kept any form that was over 0.04 eV lower with no O–O or metal–metal bond. A wider search can still find lower ones. A sputtered or ALD film isn't made so, and its structure may differ.", "known_errors": "Against PySCF's r²SCAN with all electrons in 11 small molecules, the gradients at In, Ga and Zn were on average 10 to 12% too small with the usual potentials, and 2 to 4% with semicore ones, which free the next s and p shells. With either they were about 4% too small at O, and 3% too large at H. In four cells of amorphous InGaZnO₄, semicore potentials raised In's by 10%, Ga's by 9% and Zn's by 4%. No value here is corrected for that. In five defects' cells with the usual potentials, a cutoff of 600 eV or four k-points moved an element's in r²SCAN by under 1% on average. No larger cell was tried, and no second code has repeated a film.", "lab_check": "Against seven measured couplings of Zn, Ga and O in crystalline oxides and hydroxides, r²SCAN's median miss was 20%, which misses our bar of 15%, LAK's 20% and HSE06's 18%. r²SCAN's were 20 to 26% too small at three Ga, 43% at the one Zn, and up to 17% too large at three O. With semicore potentials, which we tried afterwards, its median miss was 18%. We found none at In or H, or in a film.", "series": "Quadrupole couplings: added H atoms in amorphous In–Ga–Zn oxide (In:Ga:Zn = 5:1:3)", "cell": {"name": "cell 2, site 113, from a later search", "atoms_with_no_defect": "In40 Ga8 Zn24 O96", "side_Å": 12.97, "film's_density_g/cm³": 6.31}, "charge": "+1", "hydrogen_is": "a hydroxyl", "atoms_within_4_Å_of_the_defect_or_described_below,_by_their_numbers_in_this_cell,_xyz_in_Å": "H 168: 0.00 0.00 0.00; O 89: 0.43 -0.29 -0.85; O 160: 0.26 0.72 1.50; Ga 47: 1.77 -1.47 -0.01; In 14: 1.21 1.60 -1.55; O 113: -2.21 -1.50 0.82; O 125: 0.71 -2.49 1.07; Ga 45: -0.98 -2.65 0.27; In 7: -1.02 2.39 1.21; Zn 56: -0.93 -1.07 -2.59; Zn 59: 2.07 1.65 1.43; O 129: -0.29 2.95 -0.66; O 144: 2.90 -0.34 0.89; Ga 41: 0.00 0.18 3.20; O 72: -2.54 -0.05 -2.02; O 152: -0.91 -2.73 -1.54; O 108: -2.84 1.46 1.13; O 140: 2.47 2.66 -0.23; In 39: -3.67 -0.20 0.01; O 134: 2.91 0.55 -2.20; O 85: 2.38 -2.55 -1.36; O 131: 0.24 2.24 -3.20; O 147: 0.82 3.33 1.91", "about_this_form": ["The film doesn't go back once this defect is undone, so its changes include a lasting rearrangement."], "nuclei": [{"nucleus": "²H of atom 168", "is": "a hydroxyl's H", "neighbours_(and_how_many_O_each_metal_has)": "nearest O at 0.994 and 1.68 Å; its O has Ga at 1.97 Å (4 O), In at 2.16 Å (5 O), Zn at 2.35 Å (5 O)", "C_Q_MHz": {"r²SCAN": 0.21, "LAK": 0.208, "HSE06": 0.211}, "η": {"r²SCAN": 0.11, "LAK": 0.11, "HSE06": 0.11}}, {"nucleus": "¹⁷O of atom 89", "is": "a hydroxyl's O", "neighbours_(and_how_many_O_each_metal_has)": "Ga at 1.97 Å (4 O), In at 2.16 Å (5 O), Zn at 2.35 Å (5 O); H at 0.994 Å", "from_the_defect_Å": 0.99, "in_the_perfect_film": "Ga at 1.93 Å (4 O), Zn at 2.09 Å (5 O), In at 2.15 Å (5 O), In at 2.18 Å (6 O)", "moved_from_there_Å": 0.27, "in_the_perfect_film_in_r²SCAN": {"C_Q_MHz": -2.7, "η": 0.62}, "C_Q_MHz": {"r²SCAN": 3.93, "LAK": -4.15, "HSE06": 3.98}, "η": {"r²SCAN": 0.94, "LAK": 0.95, "HSE06": 0.91}}, {"nucleus": "¹¹⁵In of atom 39", "is": "the most changed metal within 4 Å", "neighbours": "O at 2.12, 2.12, 2.16, 2.19, 2.33 and 2.46 Å; nearest metal Zn at 3.23 Å", "from_the_defect_Å": 3.67, "in_the_perfect_film": "O at 2.04, 2.12, 2.20, 2.22, 2.37 and 2.49 Å; nearest metal In at 3.05 Å", "moved_from_there_Å": 0.3, "in_the_perfect_film_in_r²SCAN": {"C_Q_MHz": 281, "η": 0.72}, "C_Q_MHz": {"r²SCAN": 219, "LAK": 218, "HSE06": 227}, "η": {"r²SCAN": 0.74, "LAK": 0.74, "HSE06": 0.75}}], "other_atoms_within_4_Å": {"columns": "the atom (and its neighbours), its distance from the defect in Å, C_Q in MHz in the perfect film in r²SCAN, the same here in r²SCAN, LAK and HSE06, and η here in r²SCAN", "rows": ["O 160 (InGaZn) 1.68 4.65 2.94 2.79 3.02 0.77", "Ga 47 (4 O) 2.30 -10.9 22.2 22.4 23.2 0.41", "In 14 (5 O) 2.54 194 209 209 222 0.76", "O 113 (InGaZn, was In2GaZn) 2.79 -3.96 4.71 4.28 4.96 0.80", "O 125 (InGa2) 2.80 4.87 4.33 4.07 4.51 0.18", "Ga 45 (4 O) 2.84 12.8 17.1 17.3 17.9 0.81", "In 7 (5 O, was 6 O) 2.87 -178 240 237 254 0.55", "Zn 56 (5 O) 2.96 -12.1 -22.1 -22.5 -23.6 0.69", "Zn 59 (5 O) 3.01 7.9 12.0 12.4 12.6 0.84", "O 129 (In4) 3.03 -2.78 1.44 1.33 -1.54 0.95", "O 144 (InGaZn2) 3.05 4.05 3.77 3.55 3.90 0.50", "Ga 41 (4 O) 3.20 -17.7 20.7 20.9 21.7 0.36", "O 72 (In2Zn2, was In3Zn2) 3.25 1.32 -1.83 -1.73 -1.87 0.92", "O 152 (InGaZn2) 3.26 -2.49 -2.58 -2.45 -2.68 0.79", "O 108 (In3, was In4) 3.39 3.05 4.41 4.03 4.69 0.48", "O 140 (In2Zn2) 3.63 -2.50 2.83 2.72 2.85 0.78", "O 134 (In3Zn) 3.69 2.55 2.46 2.17 2.69 0.46", "O 85 (In2Ga) 3.74 4.18 3.99 -3.76 4.20 0.96", "O 131 (In3) 3.91 5.13 5.28 4.88 5.57 0.44", "O 147 (In3Zn, was In2Zn) 3.93 -3.72 -2.50 -2.31 -2.70 0.59"]}, "run_times": ["r²SCAN ground state, with core levels and field gradients, in VASP, 2 runs (168 to 169 atoms): 593 to 1,114 s each on 16 vCPUs (AMD EPYC, Intel Xeon).", "LAK ground state, with core levels and field gradients, in VASP (169 atoms): 775 s on 16 vCPUs (AMD EPYC).", "HSE06 ground state, with core levels and field gradients, in VASP (169 atoms): 3,664 s on 16 vCPUs (AMD EPYC)."]}